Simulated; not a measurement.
{"formula": "Zr", "space_group": "P6_3/mmc", "property": "orbital make-up of the electronic states", "method": {"name": "r²SCAN, with Löwdin's projections of the states", "program": "our DFT code", "known_error": "In our tests on 61 crystals, our DFT code and VASP agreed within 0.05 eV on a centre and 1 point on a share nine times in ten, but another choice of orbitals often changes a share by 10 to 60% of itself, and typically moves a centre by 0.1 eV, or by 0.3 for an early metal's d and 0.7 for a metal's p."}, "notes": ["Our DFT code projects the states on free atoms' orbitals, made orthogonal by Löwdin's method, and our own script averages over energy, so counts and shares are approximate.", "A shell's centre is the mean energy of the middle 80% of its filled states, over all its element's atoms, and its marks are the means around their 10% and 90% points. Its count includes its share of the bonds, so a formally empty shell has one too.", "Energies are from the Fermi level, and states are counted down to −17 eV. A shell may have gaps between its marks, so its centre is a mean and needn't be a level. Weight in a distant band can pull a mark far out, and the centre too.", "Densities of states are of both spins, and are converged to about 5%, except beside narrow peaks and in dips. Those at the Fermi level are averaged over about 0.1 eV, so beside a steep edge they take in its tail.", "The rest of the states lies in shells that aren't named, such as most elements' outer s, or in no orbital, as between the atoms. Most metals' empty p shells aren't projected on, so their neighbours' counts and shares take in part of that weight."], "caution": "The crystal's structure or ground state is in some doubt; see the notes after the results.", "structure": {"cell": {"a": 3.229, "c": 15.593}, "sites": [["Zr", "2b", 0, 0, 0.25], ["Zr", "4f", "1/3", "2/3", 0.0826]], "relaxed_in": "r²SCAN", "starting_structure": "a calculated one from the Alexandria database"}, "values": {"filled_shells": {"Zr 4d": {"electrons_per_atom": 3.1, "centre_eV": -1.43, "lower_mark_eV": -2.7, "upper_mark_eV": -0.3}}, "states_at_the_fermi_level_per_eV_per_atom": 1.35, "mean_states_per_eV_per_atom_in_ranges_from_the_fermi_level": {"−1.5 to 0 eV": 1.2, "−0.3 to 0 eV": 1.36, "0 to 0.3 eV": 1.44, "0 to 1.5 eV": 1.38}, "shares_at_the_fermi_level_percent": {"Zr 4d": 86, "the rest": 14}, "states_at_the_fermi_level_per_eV_per_atom_of_its_element": {"Zr 4d": 1.16}}, "ground_state": {"method": "r²SCAN", "program": "our DFT code", "energy_above_hull_meV_per_atom": 66, "magnetic_order": "none"}, "notes_on_the_results": {"notes": ["Within 1.5 eV of the Fermi level the density of states, per eV and atom and averaged over about 0.1 eV, is highest (1.72) at the upper end of that range. Within 1.5 eV of the Fermi level it is lowest (0.99) at −0.70 eV.", "The remaining notes are on the crystal's structure and ground state.", "The crystal's relaxation began in space group Cmcm with 6 atoms in the primitive cell, and ended within 0.03 Å of the higher symmetry of space group P6_3/mmc.", "Started from a learned potential's guess instead, DFT relaxes the crystal into another form, with space group P6_3/mmc and 23.49 Å³ per atom, which is 53 meV per atom lower.", "Another structure of this formula, a measured one (COD 9008523) in space group P6_3/mmc too but with its atoms arranged differently, lies 53 meV per atom below the crystal."]}, "run_times": {"this_property": ["Our DFT code, r²SCAN single point with density of states (6 atoms, 507 k-points, 2,645-point k-mesh for the density of states): 26 s on 16 vCPUs (Intel Xeon)."]}}